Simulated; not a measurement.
{"molecule": "PtHMe(cod)", "what": "The cross section and rate for the ionisation of (1,5-cyclooctadiene)hydrido(methyl)platinum by electrons, with its polarisability, in the gas", "formula": "C9H16Pt", "ligands": {"Me": "methyl", "cod": "1,5-cyclooctadiene"}, "about": "Each species is calculated as one molecule in vacuum, in its lowest form found. Molecules are chosen to fill series, and some have never been made.", "method": {"structure": "The lowest form found of the neutral, a singlet, from starts that the learned potential OrbMol-v2 proposed. It was relaxed in ωB97X-D3(BJ), in PySCF.", "cross_section": "The binary-encounter-Bethe (BEB) model of Kim and Rudd (Phys. Rev. A 50, 3954), a formula with no fitted constant, on the binding and kinetic energies of Hartree–Fock orbitals from PySCF 2.15.1. Those are in def2-TZVP. The level with the largest share (91%) of the orbital that ωB97X-D3(BJ)'s ion lacks is moved to ωB97M-V's vertical ionisation energy, as is any that lies above that, and the others keep Hartree–Fock's energies, which are often too deep. The rates depend strongly on those levels, so they're rougher than the peak. It's the total over all the ions that a collision gives, but leaves out excitation followed by autoionisation. Orbitals of like energies are listed together. Atoms beyond Ne have that basis uncontracted, and SBKJC core potentials, after Huo and Kim (Chem. Phys. Lett. 319, 576). Ionisation from those cores is left out.", "on_G₀W₀'s_levels": "The same sum, on ωB97X-D3(BJ)'s orbitals in that basis, with their binding energies from PySCF's G₀W₀ (density-fitted, by analytic continuation), and with no level moved. Each estimates a band of the photoelectron spectrum, without spin–orbit coupling, though beyond about 20 eV a real band often breaks up into satellites. Levels that DFT puts deeper than 40 eV only keep DFT's energies, and are marked so. A level's make-up is Löwdin's, in the free atoms' orbitals.", "dipole_and_polarisability": "ωB97M-V without its VV10 term, in PySCF, with all electrons in x2c-TZVPPall and diffuse functions. The polarisability is the electronic part alone, from the dipole in small static fields."}, "checks_against_measurements": ["On 1 measured peak cross section of a transition metal's compound, BEB on Hartree–Fock's levels is off by 0.30 Å² (2.0%), but that is too few to judge. BEB on G₀W₀'s levels is off by 9.7%.", "The rates, and the cross sections away from the peak, aren't checked.", "On 23 measured first photoelectron bands of transition metals' compounds (mostly closed shells), G₀W₀ is off by a mean of 0.25 eV (2.6%) and at most 0.7 eV, which passes the limit of 5% that was set beforehand. Their deeper levels aren't checked.", "On 16 measured polarisabilities (of hydrides, halides, three metallocenes and OsO4), ωB97M-V is off by a mean of 0.31 Å³ (3.6%), which passes the limit of 6% that was set beforehand, as do its trends. It had no case like this one, so this counts as unchecked."], "vertical_ionisation_energy_eV": {"ωB97M-V": 7.93, "PBE0-D3(BJ)": 7.85, "r²SCAN-D4": 7.79, "B2GP-PLYP-D3(BJ)": 8.16}, "Hartree–Fock_orbitals_[binding_eV,kinetic_eV,electrons]": [[8.7, 35.6, 2, "moved to the ionisation energy"], [9.6, 31.5, 2], [10.5, 51.0, 4], [11.0, 58.9, 4], [12.2, 38.8, 2], [13.0, 35.5, 6], [13.8, 29.3, 4], [14.1, 31.0, 2], [14.2, 34.9, 2], [14.8, 31.9, 4], [16.2, 28.4, 2], [16.2, 34.2, 2], [16.6, 27.4, 2], [17.6, 27.8, 4], [18.9, 27.8, 2], [19.7, 28.7, 2], [21.0, 35.4, 2], [22.8, 36.7, 2], [23.6, 33.2, 2], [25.3, 37.3, 2], [26.3, 38.1, 2], [29.1, 38.2, 4], [31.1, 35.5, 2], [70.1, 63.8, 6], [120.2, 49.0, 2], [305.9, 435.9, 18]], "BEB_cross_section_Å²": {"8 eV": 0.0137, "10 eV": 0.503, "12 eV": 1.62, "15 eV": 4.35, "20 eV": 10.3, "30 eV": 19.2, "50 eV": 26.7, "70 eV": 28.3, "100 eV": 27.6, "200 eV": 22.0, "500 eV": 13.0, "1000 eV": 7.87}, "its_peak": {"eV": 75, "Å²": 28.3}, "BEB_rate_coefficient_for_Maxwellian_electrons_m³_per_s": {"kT = 2 eV": {"value": 9.2e-16, "with_the_methods'_highest_and_lowest_ionisation_energies": [8.5e-16, 9.6e-16]}, "kT = 3 eV": {"value": 6.4e-15, "with_the_methods'_highest_and_lowest_ionisation_energies": [6.2e-15, 6.6e-15]}, "kT = 5 eV": {"value": 3.9e-14, "with_the_methods'_highest_and_lowest_ionisation_energies": [3.8e-14, 3.9e-14]}, "kT = 10 eV": {"value": 2e-13, "with_the_methods'_highest_and_lowest_ionisation_energies": [1.9e-13, 2e-13]}}, "on_G₀W₀'s_levels": {"G₀W₀_levels_[binding_eV,kinetic_eV,electrons,make-up]": [[8.0, 40.0, 2, "37% C 2p, 33% Pt 5d"], [8.9, 55.3, 2, "72% Pt 5d"], [9.1, 37.3, 2, "61% C 2p"], [9.2, 50.6, 4, "58% Pt 5d, 28% C 2p"], [9.2, 56.5, 2, "81% Pt 5d"], [11.4, 37.7, 2, "53% C 2p, 33% H 1s"], [11.9, 36.0, 6, "66% C 2p, 24% H 1s"], [12.8, 29.9, 6, "58% C 2p, 33% H 1s"], [13.0, 36.7, 2, "62% C 2p, 24% H 1s"], [13.4, 33.2, 4, "60% C 2p, 23% H 1s"], [14.5, 34.3, 2, "84% C 2p"], [14.8, 29.0, 2, "71% C 2p, 23% H 1s"], [15.2, 28.2, 2, "67% C 2p, 27% H 1s"], [15.9, 28.5, 4, "67% C 2p, 24% H 1s"], [16.9, 29.0, 2, "55% C 2p, 28% H 1s"], [17.7, 27.2, 2, "56% C 2p, 27% H 1s"], [18.5, 36.0, 2, "47% C 2p, 28% C 2s"], [20.0, 37.5, 2, "42% C 2p, 31% C 2s"], [20.7, 34.3, 2, "52% C 2s, 40% H 1s"], [21.9, 38.2, 2, "45% C 2s, 33% C 2p"], [22.7, 38.6, 2, "45% C 2s, 34% C 2p"], [24.8, 39.1, 4, "64% C 2s"], [26.4, 35.9, 2, "68% C 2s"], [62.7, 64.5, 6, "99% Pt 5p", "DFT's"], [108.6, 50.2, 2, "96% Pt 5s", "DFT's"], [279.9, 435.5, 18, "99% C 1s", "DFT's"]], "BEB_cross_section_Å²": {"10 eV": 0.913, "12 eV": 2.64, "15 eV": 6.64, "20 eV": 13.9, "30 eV": 24.2, "50 eV": 32.0, "70 eV": 33.4, "100 eV": 32.2, "200 eV": 25.3, "500 eV": 14.7, "1000 eV": 8.91}, "its_peak": {"eV": 70, "Å²": 33.4}, "BEB_rate_coefficient_for_Maxwellian_electrons_m³_per_s": {"kT = 2 eV": 1.4e-15, "kT = 3 eV": 9.5e-15, "kT = 5 eV": 5.4e-14, "kT = 10 eV": 2.5e-13}, "agreement": "Its first level, at 8.02 eV, is within 1% of ωB97M-V's vertical ionisation energy without its spin–orbit shift. Its peak is 18% above that on Hartree–Fock's levels, and its rate at kT = 3 eV is 47% above theirs."}, "in_ωB97M-V": {"dipole_moment_D": 4.06, "mean_polarisability_Å³": 20.7}, "atoms_in_ωB97X-D3(BJ)_Å": "Pt 0.000 0.000 0.000; H 0.783 1.286 0.510; C -1.308 1.360 -0.821; H -1.833 1.911 -0.021; H -0.781 2.112 -1.429; H -2.071 0.879 -1.459; C -1.345 -2.428 1.208; C 0.115 -2.634 1.657; C 1.011 -1.437 1.374; C 1.783 -1.278 0.232; C 1.813 -2.206 -0.964; C 0.437 -2.775 -1.365; C -0.700 -1.778 -1.208; C -1.498 -1.659 -0.087; H -1.860 -3.403 1.129; H -1.880 -1.861 1.985; H 0.122 -2.829 2.741; H 0.543 -3.533 1.192; H 1.275 -0.822 2.240; H 2.619 -0.572 0.286; H 2.218 -1.628 -1.810; H 2.526 -3.031 -0.786; H 0.210 -3.685 -0.791; H 0.481 -3.090 -2.419; H -1.060 -1.306 -2.128; H -2.449 -1.128 -0.201", "run_times": ["ωB97X-D3(BJ) relaxations of a neutral species, with its vibrations, and its single points in four functionals and with spin–orbit coupling, and its ions at that structure, its Hartree–Fock orbitals and its dipole in small fields, in PySCF (26 atoms): 939 s on 16 vCPUs (AMD EPYC).", "ωB97X-D3(BJ) single points of a neutral and its cation, with the neutral's Hartree–Fock orbitals and G0W0 levels, in PySCF (26 atoms): 230 s on 16 vCPUs (AMD EPYC)."]}